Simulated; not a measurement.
{"formula": "ErNiGe2", "space_group": "Cmcm", "property": "relaxed structure and formation energy", "method": {"name": "r²SCAN", "program": "our DFT code", "known_error": "On compounds of trivalent lanthanides with 4f in the core in our tests, it missed measured volumes by 1.5% and five formation enthalpies by 0.1 eV per atom on average. Its competing phases and elements may have used any of our builds. Put on one zero, their energies agreed within 0.13 meV per atom in nine of ten, but about one magnetic run in fifty ended in another state."}, "notes": ["A learned potential took the relaxation's first steps, and DFT finished it. No distortion of lower symmetry was looked for, except any that an order of spins or orbitals brings, so the crystal may be unstable against one.", "The hull is built from a list of measured and predicted phases of these elements, in the same method. Most of those were relaxed by a learned potential and then loosely by DFT, which in a few left the potential's cell as it was.", "The states at the Fermi level are averaged over about 0.1 eV.", "A label such as Ge1 counts that element's sites, in the structure's order.", "The formation energy is relative to hcp Er (taken without spin, though weak 5d moments would lower that metal by about 20 meV per atom in r²SCAN with 4f frozen), ferromagnetic fcc Ni and diamond Ge.", "A real form can lie above another if it is made at high pressure or temperature. DFT can also misrank two forms, as r²SCAN puts rutile above anatase, and hcp Co above bcc.", "Er is calculated as trivalent, with its 4f electrons held in the core, so their moment and levels are left out. Its PAW file is pslibrary's, regenerated with an added f projector that was set by agreement with VASP.", "Holding 4f in the core leaves false steps in formation energy from one lanthanide to the next. The energy above the hull mostly cancels these steps. A frozen 4f shell overstates the lanthanides' contraction."], "values": {"formation_energy_eV_per_atom": -0.719, "energy_above_hull_meV_per_atom": 6, "band_gap_eV": 0.0, "states_at_fermi_level_per_eV_per_atom": 0.37, "unenhanced_sommerfeld_coefficient_mJ_per_K2_per_mol_of_atoms": 0.88, "density_g_per_cm3": 8.96, "volume_Å3_per_atom": 17.2, "magnetic_order_without_4f_moments": "none", "dimensions_of_bonding": 3, "is_polar": false, "nearest_neighbours_Å": {"Ni–Ge": 2.27, "Er–Ge": 3.08}, "neighbours": {"Er": "10 Ge at 3.08 to 3.21 Å and 4 Ni at 3.10 Å", "Ni": "5 Ge (1 at 2.27, 2 at 2.36 and 2 at 2.37 Å) and 4 Er at 3.10 Å", "Ge1": "1 Ni at 2.27 Å, 2 Ge at 2.47 Å and 6 Er (4 at 3.08 and 2 at 3.21 Å)", "Ge2": "4 Ni (2 at 2.36 and 2 at 2.37 Å), 4 Ge at 2.87 Å and 4 Er (2 at 3.10 and 2 at 3.14 Å) [distorted cuboctahedron]"}, "shortest_distances_of_other_pairs_Å": {"Ni–Ni": 3.76}, "lowest_mixture_of_other_formulas": [{"formula": "Er4Ni3Ge8", "space_group": "Pmm2", "share_of_atoms": 0.75, "formation_energy_eV_per_atom": -0.711, "structure_is_by_analogy": true}, {"formula": "ErNi2Ge2", "space_group": "I4/mmm", "share_of_atoms": 0.25, "formation_energy_eV_per_atom": -0.707, "structure_is_from": "the Materials Project"}], "energy_above_that_mixture_meV_per_atom": -9}, "measured": ["Measured on ErNiGe2 (Immm): volume 17.06 Å³/atom (293 K, diffraction)."], "structure": {"cell": {"a": 4.032, "b": 16.691, "c": 4.089}, "sites": [["Er", "4c", 0, 0.108, 0.25], ["Ni", "4c", 0, 0.3226, 0.25], ["Ge", "4c", 0, 0.4585, 0.25], ["Ge", "4c", 0, 0.7489, 0.25]], "relaxed_in": "r²SCAN", "before_relaxation": {"source": "a calculated one from the Materials Project", "space_group": "Cmcm", "cell": {"a": 4.075, "b": 16.686, "c": 4.187}, "sites": [["Er", "4c", 0, 0.1083, 0.25], ["Ni", "4c", 0, 0.3221, 0.25], ["Ge", "4c", 0, 0.4593, 0.25], ["Ge", "4c", 0, 0.7474, 0.25]]}}, "notes_on_the_results": {"notes": ["The crystal lies 6 meV per atom above another structure of this formula, a measured one (COD 4310638) in space group Immm. That structure has a formation energy of −0.726 eV per atom and 17.1 Å³ per atom, and is listed with 16 atoms in its primitive cell. On its own mesh of k-points, that structure's gap is zero in r²SCAN.", "The relaxed crystal is itself among the listed phases, one from the Materials Project, and the Materials Project or the COD lists a sample in its space group.", "No lower state came from starting with parallel or opposed spins."]}, "run_times": {"relaxation_and_ground_state": ["The learned potential PET-OMat, first guess at the structure, which DFT may not use (8 atoms): 10 s on 4 vCPUs (AMD EPYC).", "Our DFT code, r²SCAN single point, 8 runs (8 atoms): from 8 s (280 k-points, light settings) to 24 s (630 k-points) on 4 vCPUs (AMD EPYC), summing to 2.0 min.", "Our DFT code, r²SCAN single point, 4 runs (16 atoms, spin-polarised, light settings): from 15 s (140 k-points) to 22 s (144 k-points) on 16 vCPUs (AMD EPYC), summing to 70 s.", "Our DFT code, r²SCAN relaxation (8 atoms, 270 k-points, 6 steps): 10 s on 16 vCPUs (AMD EPYC).", "Our DFT code, r²SCAN single point with band energies (8 atoms, 320 k-points, bands at 292 k-points): 9 s on 16 vCPUs (AMD EPYC).", "Together these used 33 vCPU-minutes."]}}